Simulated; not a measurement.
{"formula": "SrSc2S4", "space_group": "Pnma", "property": "surface energy and band edges", "of": {"face": "(0 0 1)", "termination": "S, with Sr at 0.68 Å beneath it as cut"}, "method": {"name": "r²SCAN on a slab, with HSE06 for the band edges that are marked so", "program": "dft", "known_error": "In our tests on ten faces, ionisation energies were on average 0.4 eV off in HSE06 and 0.8 in r²SCAN, and up to 1.1 and 1.7 too low (MgO), and seven faces' affinities 0.3 and 0.4 eV off on average, and up to 0.9 and 1.2; the surface energy is untested."}, "notes": ["The cut breaks 13.5 Sr–S (3.07 to 3.17 Å) and 4.5 Sc–S (2.60 Å) bonds per nm², for the two new faces together.", "The slab is bare and stoichiometric. A learned potential (PET-OMat) chose its cut and starting positions, from which r²SCAN relaxed it, with its middle held. A reconstruction may have been missed.", "The remaining notes are on the crystal's structure and ground state.", "The gap in r²SCAN is typically 20 to 30% too narrow, by our tests."], "values": {"surface_energy_J_per_m2": 0.79, "ionisation_energy_eV": 5.77, "electron_affinity_eV": 4.06, "ionisation_energy_hse06_eV": 6.14, "electron_affinity_hse06_eV": 3.81, "gap_at_face_eV": 1.72, "tensile_surface_stress_averaged_over_directions_N_per_m": 0.2, "outer_atoms_move_out_from_slab_middle_A": {"S": -0.02}}, "structure": {"cell": {"a": 11.692, "b": 3.793, "c": 13.707}, "sites": [["Sr", "4c", 0.2392, 0.25, 0.1661], ["Sc", "4c", 0.0598, 0.25, 0.3903], ["Sc", "4c", 0.0811, 0.25, 0.9014], ["S", "4c", 0.0863, 0.25, 0.5747], ["S", "4c", 0.2964, 0.25, 0.8398], ["S", "4c", 0.3777, 0.25, 0.5269], ["S", "4c", 0.4721, 0.25, 0.2844]], "relaxed_in": "r²SCAN", "starting_structure": "a measured one from the Crystallography Open Database", "slab": {"atoms": 56, "thickness_A": 27.4, "surface_cell": {"a": 3.79, "b": 11.69, "gamma": 90.0}}}, "ground_state": {"method": "r²SCAN", "program": "dft", "energy_above_hull_meV_per_atom": 0, "magnetic_order": "none"}, "run_times": {"this_property": ["The learned potential PET-OMat, first guess at the structure, which DFT may not use (28 atoms): 8 s on 4 vCPUs (Intel Xeon).", "The learned potential PET-OMat, screening and relaxations of candidate slabs, 3 runs (at most 128 atoms): from 45 s (1 face) to 9.6 min (13 faces) on 16 vCPUs, summing to 13 min.", "r²SCAN relaxation in a fixed cell (28 atoms, 10 k-points, cell with vacuum, 5 steps): 2.5 min on 4 vCPUs (Intel Xeon Platinum 8259CL).", "r²SCAN relaxation in a fixed cell, 5 runs (cell with vacuum): from 28 s (28 atoms, 10 k-points, 5 steps) to 1.8 min (84 atoms, 5 k-points, 6 steps) on 16 vCPUs (AMD EPYC), summing to 5.2 min.", "r²SCAN single point, 7 runs (28 atoms): from 18 s (36 k-points) to 64 s (12 k-points, cell with vacuum) on 4 vCPUs, summing to 4.3 min.", "r²SCAN single point, 6 runs (cell with vacuum): from 22 s (56 atoms, 4 k-points) to 1.8 min (84 atoms, 12 k-points) on 16 vCPUs (AMD EPYC), summing to 6.2 min.", "r²SCAN single point with band energies, 3 runs (12 k-points, cell with vacuum): from 81 s (56 atoms, bands at 21 k-points) to 2.5 min (84 atoms, bands at 15 k-points) on 16 vCPUs (AMD EPYC), summing to 5.2 min.", "r²SCAN single point with band energies, 2 runs (28 atoms, bands at 1 k-point): 26 s (12 k-points) and 32 s (24 k-points) on 4 vCPUs (AMD EPYC).", "HSE06 single point with band energies (28 atoms, 24 k-points, bands at 2 k-points): 33 s on 32 vCPUs (AMD EPYC).", "HSE06 single point, 3 runs (cell with vacuum): from 3.7 min (28 atoms, 4 k-points) to 22 min (56 atoms, 4 k-points) on 16 vCPUs (AMD EPYC), summing to 33 min.", "Together these used 18 vCPU-hours.", "These runs were for 3 cuts of its faces together."]}}